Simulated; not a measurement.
{"material": "Mg(0001) on Hf-ended SrHfO₃(101) (orthorhombic perovskite structure)", "family": "metal films on oxides and halides", "design": {"metal": "Mg(0001)", "substrate": "SrHfO3(101):Hf"}, "interface": "Mg(0001) on Hf-ended SrHfO₃(101) (orthorhombic perovskite structure)", "metal_structure": "hcp", "model": "A clean film on a clean face, at 0 K. It is strained to a common cell with at least six of its atoms to a layer, and never to a smaller one or a multiple of that, even where the two lattices match, so it usually meets the face at many different sites. The work of adhesion is the work to part them, or twice the metal's surface energy if that is less. The contact angle follows from it by the Young–Dupré equation.", "method": "r²SCAN+rVV10 with PAW at 450 eV, in the DFT code. The learned potential PET-MAD searched for the face's reconstruction and the film's placing, and DFT relaxed the lowest that it found, with the ceramic's lower half held and the film's outer layers rigid. There is no dipole correction. Each material's crystal and surface energy, and an insulator's band edges, were calculated once beforehand, and aren't among this design's timed runs.", "check_against_measurements": {"summary": "The work of adhesion was compared with published wetting, mostly read at second hand (Harding 1970, Ogino 1973, Li 1992, Gladkikh 2015, and others). Nearly all is of liquid drops, whose works were divided by 0.78, the median ratio of the liquids' measured tensions to the calculated surface energies. On 46 pairs, changes were 0.73 J/m² off, against 0.84 for predicting none, but changes of substrate alone were no better than predicting none, and Fe, Co and Ni on silica came out about 1 J/m² too low. So the least change is supported only for a change of metal. A single contact angle, fitted to all pairs, does better, at 0.60. Pairs that reacted in the laboratory were left out, though some are allowed here, such as Ti on MgO. The angle was not scored, and the height and the barrier are unchecked. Three pairs that were found later, on Y₂O₃ and BaTiO₃, were missed by 0.4 to 0.6 J/m², and leave those figures nearly as they are. Only 16 of the listed crystals were compared, so the rest are unchecked, as are films of Sb, Bi and compounds.", "properties": {"work of adhesion": {"bar": "missed, with an error in a change of 0.73 J/m² where at most 0.45 was allowed, and 73% of signs right where 80% were needed", "least_change_taken_as_resolved": "0.8 J/m²"}}, "failed": {"a work of adhesion's change between two substrates": "an error in a change of 0.68 J/m², against a bar of 0.45 and 0.60 for predicting no change"}}, "warnings": ["This face's ending names its highest atoms, or an ionic crystal's highest cation, which needn't make up its whole outer plane."], "caution": "Some of these results are doubtful; see the notes after them.", "work_of_adhesion_J_per_m2": 0.96, "work_to_part_J_per_m2": 0.96, "work_to_part_before_sides_relax_J_per_m2": 1.68, "work_to_part_by_PET_MAD_J_per_m2": 0.69, "given_back_as_sides_relax_J_per_m2": {"film": 0.27, "ceramic": 0.45}, "contact_angle_degrees": 64, "metal_surface_energy_J_per_m2": 0.66, "ceramic_surface_energy_mean_of_both_faces_J_per_m2": 1.5, "first_layer_above_highest_ceramic_atom_angstrom": 2.07, "first_layer_to_nearest_ceramic_atom": {"Mg–O": {"least_angstrom": 2.04, "mean_angstrom": 2.82, "film_atoms": 15, "film_atoms_near_the_least": 8, "near_means_within_angstrom": 0.35}, "Mg–Hf": {"least_angstrom": 3.11, "mean_angstrom": 3.26, "film_atoms": 15, "film_atoms_near_the_least": 14, "near_means_within_angstrom": 0.35}, "Mg–Sr": {"least_angstrom": 3.34, "mean_angstrom": 4.93, "film_atoms": 15, "film_atoms_near_the_least": 1, "near_means_within_angstrom": 0.35}}, "in_the_top_angstrom_of_a_cell_of_the_bare_face": "8 O and 4 Hf", "area_angstrom2": 132.8, "film_principal_strains": [0.0226, -0.014], "angle_as_laid_between_film_shortest_in_plane_bond_and_face_shortest_repeat_degrees": 0.0, "k_mesh": [2, 2, 1], "electron_barrier_with_HSE06_edges_eV": 1.39, "ceramic_HSE06_gap_on_its_mesh_eV": 5.88, "barrier_range_over_the_middle_atoms_eV": 0.2, "barrier_definition": "The bulk's HSE06 conduction edge, lined up on the electrostatic potential at the slab's middle atoms, less the slab's r²SCAN+rVV10 Fermi level. The range is the span of those atoms' line-ups. That span is between single sites of a thin, relaxed slab, and isn't the mean's error. In 173 test designs the innermost atoms alone moved the mean by at most about 0.25 eV.", "bulk_HSE06_and_r2SCAN_edges_seconds_on_16_CPUs": 79, "crystals": ["SrHfO₃ is indexed in Pnma, with a = 5.781 Å, b = 8.139 Å, c = 5.754 Å, as DFT relaxed it. It started from the Materials Project's entry mp-3378, which PET-MAD relaxed first."], "structure_relaxed_by_PET_MAD": {"cell_angstrom": [[8.156, -8.139, 0.0], [8.156, 8.139, 0.0], [0.0, 0.0, 31.799]], "elements": ["O", "O", "O", "O", "O", "O", "O", "O", "Hf", "Hf", "Hf", "Hf", "Hf", "Hf", "Hf", "Hf", "O", "O", "O", "O", "O", "O", "O", "O", "Sr", "Sr", "Sr", "Sr", "O", "O", "O", "O", "O", "O", "O", "O", "Sr", "Sr", "Sr", "Sr", "O", "O", "O", "O", "O", "O", "O", "O", "Hf", "Hf", "Hf", "Hf", "Hf", "Hf", "Hf", "Hf", "O", "O", "O", "O", "O", "O", "O", "O", "Sr", "Sr", "Sr", "Sr", "O", "O", "O", "O", "O", "O", "O", "O", "Sr", "Sr", "Sr", "Sr", "O", "O", "O", "O", "O", "O", "O", "O", "Hf", "Hf", "Hf", "Hf", "Hf", "Hf", "Hf", "Hf", "O", "O", "O", "O", "O", "O", "O", "O", "Sr", "Sr", "Sr", "Sr", "O", "O", "O", "O", "O", "O", "O", "O", "Sr", "Sr", "Sr", "Sr", "Mg", "Mg", "Mg", "Mg", "Mg", "Mg", "Mg", "Mg", "Mg", "Mg", "Mg", "Mg", "Mg", "Mg", "Mg", "Mg", "Mg", "Mg", "Mg", "Mg", "Mg", "Mg", "Mg", "Mg", "Mg", "Mg", "Mg", "Mg", "Mg", "Mg", "Mg", "Mg", "Mg", "Mg", "Mg", "Mg", "Mg", "Mg", "Mg", "Mg", "Mg", "Mg", "Mg", "Mg", "Mg", "Mg", "Mg", "Mg", "Mg", "Mg", "Mg", "Mg", "Mg", "Mg", "Mg", "Mg", "Mg", "Mg", "Mg", "Mg"], "positions_angstrom": [[10.03, -2.035, 16.187], [10.554, 6.103, 15.793], [4.122, 4.146, 16.008], [12.26, 4.002, 16.344], [4.104, 0.063, 16.346], [12.276, -0.072, 16.004], [6.362, 2.098, 16.085], [6.365, -6.168, 16.084], [10.206, -0.028, 15.675], [2.042, 0.041, 15.652], [14.333, -0.079, 15.626], [6.204, 0.061, 15.723], [6.177, 4.152, 15.627], [6.206, -4.13, 15.722], [10.209, -4.041, 15.676], [10.197, 4.028, 15.652], [6.176, 6.105, 15.118], [5.783, -2.037, 15.592], [8.154, -0.087, 15.263], [8.235, 8.045, 15.259], [8.156, -3.983, 15.264], [8.234, 4.166, 15.26], [10.214, -6.075, 15.287], [10.211, 2.004, 15.285], [4.029, 2.062, 13.689], [12.184, 2.01, 13.694], [8.12, 2.044, 13.748], [8.121, -6.111, 13.749], [10.504, -3.712, 13.699], [10.611, 4.262, 13.692], [10.5, -0.364, 13.698], [2.458, -0.194, 13.692], [5.787, 0.277, 13.76], [14.033, 0.362, 13.683], [5.877, 3.708, 13.684], [5.792, -4.354, 13.758], [8.317, -2.034, 13.619], [8.308, 6.105, 13.614], [12.377, -2.033, 13.548], [4.192, -2.033, 13.525], [6.352, 6.105, 12.006], [6.345, -2.035, 12.038], [8.189, -4.325, 11.925], [8.206, 3.818, 11.909], [8.207, -7.889, 11.909], [8.188, 0.253, 11.925], [2.363, 2.05, 11.864], [10.518, 2.019, 11.866], [14.331, -0.012, 11.604], [6.165, -0.014, 11.607], [10.226, -0.012, 11.603], [2.084, 0.008, 11.606], [10.226, -4.058, 11.602], [10.241, 4.061, 11.606], [6.175, 4.082, 11.605], [6.166, -4.057, 11.608], [9.908, -2.035, 11.4], [9.946, 6.104, 11.474], [12.277, -0.27, 11.422], [4.127, -0.264, 11.38], [12.277, -3.801, 11.424], [4.128, -3.808, 11.383], [5.96, 2.028, 11.335], [14.117, 2.041, 11.331], [8.139, 2.034, 9.743], [8.139, -6.105, 9.743], [4.013, 2.034, 9.701], [12.169, 2.034, 9.701], [6.409, 4.384, 9.592], [6.409, -3.755, 9.592], [14.565, -0.316, 9.592], [6.409, -0.316, 9.592], [1.866, 0.301, 9.585], [10.022, 0.301, 9.585], [10.022, -4.372, 9.586], [10.022, 3.768, 9.586], [12.403, -2.035, 9.549], [4.247, -2.035, 9.549], [8.297, -2.035, 9.475], [8.297, 6.104, 9.475], [10.555, -2.035, 7.832], [2.399, -2.035, 7.832], [4.136, 3.692, 7.738], [12.292, 3.692, 7.738], [4.136, 0.376, 7.739], [12.293, 0.376, 7.739], [6.572, 2.034, 7.79], [6.572, -6.105, 7.79], [10.256, 0.021, 7.498], [2.1, 0.021, 7.498], [10.256, -4.092, 7.498], [10.256, 4.048, 7.498], [14.327, -0.013, 7.513], [6.171, -0.013, 7.513], [6.171, 4.082, 7.513], [6.171, -4.058, 7.513], [13.905, -2.035, 7.35], [5.749, -2.035, 7.35], [8.219, -0.373, 7.348], [8.219, 7.766, 7.348], [8.219, -3.698, 7.348], [8.219, 4.441, 7.348], [9.945, -6.105, 7.154], [9.945, 2.034, 7.154], [4.154, 2.034, 5.717], [12.31, 2.034, 5.717], [7.92, 2.034, 5.688], [7.92, -6.105, 5.688], [10.437, -3.724, 5.5], [10.437, 4.416, 5.5], [10.438, -0.348, 5.5], [2.281, -0.348, 5.5], [6.045, 0.331, 5.519], [14.201, 0.331, 5.519], [6.045, 3.737, 5.519], [6.045, -4.402, 5.519], [8.526, -2.035, 5.574], [8.526, 6.104, 5.574], [12.217, -2.036, 5.59], [4.061, -2.036, 5.59], [17.369, -0.358, 18.772], [14.785, -2.023, 18.545], [12.297, -3.844, 18.115], [17.792, 2.752, 18.667], [14.92, 1.66, 18.151], [12.295, -0.229, 18.106], [9.612, -2.039, 18.197], [15.121, 4.594, 18.862], [12.134, 3.226, 18.244], [9.633, 1.312, 18.669], [15.132, 7.613, 18.865], [12.287, 6.101, 16.86], [9.206, 4.426, 18.769], [14.915, -5.737, 18.152], [20.29, 0.834, 18.247], [18.443, 1.153, 21.213], [15.565, -0.435, 21.185], [12.85, -2.043, 20.965], [18.381, 4.476, 21.091], [15.73, 2.731, 21.149], [12.92, 1.275, 20.844], [10.222, -0.425, 21.087], [15.73, 6.095, 21.318], [12.986, 4.498, 21.078], [10.283, 2.901, 21.212], [7.574, 1.322, 21.156], [12.987, 7.685, 21.073], [18.391, -2.044, 21.154], [15.561, -3.648, 21.18], [12.922, -5.369, 20.846], [17.55, -0.414, 23.736], [14.831, -2.042, 23.736], [12.112, -3.67, 23.736], [17.55, 2.842, 23.736], [14.831, 1.214, 23.736], [12.112, -0.414, 23.736], [9.393, -2.042, 23.736], [14.831, 4.47, 23.736], [12.112, 2.842, 23.736], [9.393, 1.214, 23.736], [14.831, 7.725, 23.736], [12.112, 6.098, 23.736], [9.393, 4.47, 23.736], [14.831, -5.297, 23.736], [20.269, 1.214, 23.736], [18.456, 1.214, 26.298], [15.737, -0.414, 26.298], [13.018, -2.042, 26.298], [18.456, 4.47, 26.298], [15.737, 2.842, 26.298], [13.018, 1.214, 26.298], [10.3, -0.414, 26.298], [15.737, 6.098, 26.298], [13.018, 4.47, 26.298], [10.3, 2.842, 26.298], [7.581, 1.214, 26.298], [13.018, 7.725, 26.298], [18.456, -2.042, 26.298], [15.737, -3.67, 26.298], [13.018, -5.297, 26.298]]}, "structure_relaxed_by_DFT": {"cell_angstrom": [[8.156, -8.139, 0.0], [8.156, 8.139, 0.0], [0.0, 0.0, 31.799]], "elements": ["O", "O", "O", "O", "O", "O", "O", "O", "Hf", "Hf", "Hf", "Hf", "Hf", "Hf", "Hf", "Hf", "O", "O", "O", "O", "O", "O", "O", "O", "Sr", "Sr", "Sr", "Sr", "O", "O", "O", "O", "O", "O", "O", "O", "Sr", "Sr", "Sr", "Sr", "O", "O", "O", "O", "O", "O", "O", "O", "Hf", "Hf", "Hf", "Hf", "Hf", "Hf", "Hf", "Hf", "O", "O", "O", "O", "O", "O", "O", "O", "Sr", "Sr", "Sr", "Sr", "O", "O", "O", "O", "O", "O", "O", "O", "Sr", "Sr", "Sr", "Sr", "O", "O", "O", "O", "O", "O", "O", "O", "Hf", "Hf", "Hf", "Hf", "Hf", "Hf", "Hf", "Hf", "O", "O", "O", "O", "O", "O", "O", "O", "Sr", "Sr", "Sr", "Sr", "O", "O", "O", "O", "O", "O", "O", "O", "Sr", "Sr", "Sr", "Sr", "Mg", "Mg", "Mg", "Mg", "Mg", "Mg", "Mg", "Mg", "Mg", "Mg", "Mg", "Mg", "Mg", "Mg", "Mg", "Mg", "Mg", "Mg", "Mg", "Mg", "Mg", "Mg", "Mg", "Mg", "Mg", "Mg", "Mg", "Mg", "Mg", "Mg", "Mg", "Mg", "Mg", "Mg", "Mg", "Mg", "Mg", "Mg", "Mg", "Mg", "Mg", "Mg", "Mg", "Mg", "Mg", "Mg", "Mg", "Mg", "Mg", "Mg", "Mg", "Mg", "Mg", "Mg", "Mg", "Mg", "Mg", "Mg", "Mg", "Mg"], "positions_angstrom": [[10.018, -2.036, 16.145], [10.597, 6.104, 15.71], [4.112, 4.14, 15.93], [12.264, 3.962, 16.253], [4.108, 0.107, 16.251], [12.268, -0.074, 15.93], [6.374, 2.09, 16.014], [6.373, -6.162, 16.014], [10.187, -0.027, 15.657], [2.042, 0.032, 15.642], [14.342, -0.082, 15.608], [6.199, 0.048, 15.692], [6.186, 4.15, 15.608], [6.199, -4.12, 15.693], [10.187, -4.044, 15.656], [10.199, 4.036, 15.642], [6.187, 6.103, 15.103], [5.773, -2.036, 15.534], [8.153, -0.091, 15.212], [8.233, 8.03, 15.23], [8.153, -3.98, 15.212], [8.234, 4.176, 15.229], [10.182, -6.079, 15.276], [10.182, 2.008, 15.276], [4.024, 2.064, 13.75], [12.18, 2.003, 13.748], [8.102, 2.046, 13.764], [8.101, -6.117, 13.764], [10.503, -3.705, 13.678], [10.606, 4.256, 13.663], [10.503, -0.366, 13.678], [2.449, -0.187, 13.663], [5.792, 0.294, 13.721], [14.028, 0.358, 13.663], [5.872, 3.71, 13.663], [5.791, -4.365, 13.721], [8.325, -2.036, 13.614], [8.326, 6.104, 13.611], [12.381, -2.035, 13.571], [4.178, -2.035, 13.513], [6.378, 6.104, 11.988], [6.367, -2.035, 12.016], [8.196, -4.343, 11.9], [8.211, 3.799, 11.884], [8.211, -7.868, 11.883], [8.196, 0.274, 11.9], [2.401, 2.052, 11.847], [10.556, 2.017, 11.847], [14.33, -0.009, 11.612], [6.165, -0.006, 11.619], [10.235, -0.012, 11.611], [2.092, 0.013, 11.612], [10.236, -4.058, 11.611], [10.248, 4.056, 11.612], [6.174, 4.078, 11.612], [6.165, -4.064, 11.619], [9.91, -2.035, 11.375], [9.948, 6.104, 11.45], [12.283, -0.281, 11.393], [4.132, -0.272, 11.352], [12.283, -3.787, 11.393], [4.132, -3.797, 11.351], [5.962, 2.03, 11.3], [14.118, 2.039, 11.3], [8.139, 2.034, 9.743], [8.139, -6.105, 9.743], [4.013, 2.034, 9.701], [12.169, 2.034, 9.701], [6.409, 4.384, 9.592], [6.409, -3.755, 9.592], [14.565, -0.316, 9.592], [6.409, -0.316, 9.592], [1.866, 0.301, 9.585], [10.022, 0.301, 9.585], [10.022, -4.372, 9.586], [10.022, 3.768, 9.586], [12.403, -2.035, 9.549], [4.247, -2.035, 9.549], [8.297, -2.035, 9.475], [8.297, 6.104, 9.475], [10.555, -2.035, 7.832], [2.399, -2.035, 7.832], [4.136, 3.692, 7.738], [12.292, 3.692, 7.738], [4.136, 0.376, 7.739], [12.293, 0.376, 7.739], [6.572, 2.034, 7.79], [6.572, -6.105, 7.79], [10.256, 0.021, 7.498], [2.1, 0.021, 7.498], [10.256, -4.092, 7.498], [10.256, 4.048, 7.498], [14.327, -0.013, 7.513], [6.171, -0.013, 7.513], [6.171, 4.082, 7.513], [6.171, -4.058, 7.513], [13.905, -2.035, 7.35], [5.749, -2.035, 7.35], [8.219, -0.373, 7.348], [8.219, 7.766, 7.348], [8.219, -3.698, 7.348], [8.219, 4.441, 7.348], [9.945, -6.105, 7.154], [9.945, 2.034, 7.154], [4.154, 2.034, 5.717], [12.31, 2.034, 5.717], [7.92, 2.034, 5.688], [7.92, -6.105, 5.688], [10.437, -3.724, 5.5], [10.437, 4.416, 5.5], [10.438, -0.348, 5.5], [2.281, -0.348, 5.5], [6.045, 0.331, 5.519], [14.201, 0.331, 5.519], [6.045, 3.737, 5.519], [6.045, -4.402, 5.519], [8.526, -2.035, 5.574], [8.526, 6.104, 5.574], [12.217, -2.036, 5.59], [4.061, -2.036, 5.59], [17.468, -0.398, 18.748], [14.811, -2.037, 18.532], [12.289, -3.84, 18.074], [17.763, 2.776, 18.66], [14.906, 1.632, 18.137], [12.289, -0.236, 18.074], [9.594, -2.037, 18.181], [15.044, 4.592, 18.817], [12.156, 3.214, 18.201], [9.606, 1.286, 18.661], [15.041, 7.609, 18.816], [12.288, 6.103, 16.855], [9.31, 4.46, 18.748], [14.907, -5.707, 18.136], [20.313, 0.85, 18.201], [18.473, 1.176, 21.196], [15.619, -0.422, 21.147], [12.901, -2.039, 20.96], [18.434, 4.484, 21.095], [15.754, 2.752, 21.122], [12.95, 1.285, 20.857], [10.278, -0.423, 21.095], [15.78, 6.1, 21.252], [12.982, 4.509, 21.086], [10.317, 2.884, 21.196], [7.597, 1.308, 21.122], [12.98, 7.69, 21.086], [18.436, -2.04, 21.155], [15.618, -3.658, 21.147], [12.95, -5.364, 20.856], [17.563, -0.412, 23.685], [14.844, -2.04, 23.685], [12.125, -3.668, 23.685], [17.563, 2.843, 23.685], [14.844, 1.215, 23.685], [12.125, -0.412, 23.685], [9.406, -2.04, 23.685], [14.844, 4.471, 23.685], [12.125, 2.843, 23.685], [9.406, 1.215, 23.685], [14.844, 7.727, 23.685], [12.125, 6.099, 23.685], [9.406, 4.471, 23.685], [14.844, -5.296, 23.685], [20.282, 1.215, 23.685], [18.469, 1.215, 26.248], [15.75, -0.413, 26.248], [13.032, -2.04, 26.248], [18.469, 4.471, 26.248], [15.75, 2.843, 26.248], [13.032, 1.215, 26.248], [10.313, -0.413, 26.248], [15.75, 6.099, 26.248], [13.032, 4.471, 26.248], [10.313, 2.843, 26.248], [7.594, 1.215, 26.248], [13.032, 7.727, 26.248], [18.469, -2.04, 26.248], [15.75, -3.668, 26.248], [13.032, -5.296, 26.248]]}, "notes_on_the_results": {"warnings": ["The first layer has been pulled out of shape. For 1 of its 15 Mg, the nearest atom of the film's other layers is 4.57 Å away, against 3.14 Å as it was laid. Parting the film just behind that layer wasn't calculated.", "The ceramic's top, from which the height is taken, is at its highest O, and 0.21 Å above the bare face's. Of the atoms in its outer 1 Å, 6 of 16 O have risen by 0.11 to 0.47 Å, 2 of 8 Hf have risen by 0.11 Å and 8 of 16 O have sunk by 0.17 to 0.33 Å. The rest have kept their heights within 0.1 Å.", "In every placing that PET-MAD tried, some atom left its layer, so this interface is not abrupt."]}, "run_times": ["search of a film's placings with PET-MAD (180 atoms): 112 s on 16 vCPUs (AMD EPYC).", "r²SCAN+rVV10 relaxation of a slab, 5 runs (60 to 180 atoms): 45 to 562 s each on 16 vCPUs (AMD EPYC, Intel Xeon).", "r²SCAN+rVV10 levels of a slab (180 atoms): 119 s on 16 vCPUs (AMD EPYC)."]}